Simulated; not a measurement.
{"formula": "Mg2In2Bi", "space_group": "P-1", "property": "optical response and colour of a metal", "method": {"name": "r²SCAN+rVV10", "program": "dft", "known_error": "In our tests on 21 metals, its reflectance near 633 nm missed the measured one by 4 percentage points in the median, but by 19 to 28 in copper, TiN and AuAl₂, and in an earlier test by 38 in VN."}, "notes": ["The spectrum is that of independent particles, without local fields or spin–orbit coupling. The free electrons' damping isn't calculated, but taken as 0.1 eV. The transitions between bands are smeared by 0.1 eV, and their lifetimes, which would smooth peaks and dips, are left out.", "A reflectance is a flat surface's at normal incidence, and the colour is that of its mirror reflection in daylight. They and ε are means over polarisations. The film is free-standing and has that mean ε, and the sunlight is AM1.5G. The sphere is far smaller than the wavelength, and a value for a range is a mean over photon energy.", "The lowest plasmon is taken as the first energy at which ε₁ rises through zero with an ε₂ under 2, or under 5 if that zero is sharp. The strongest peak of energy loss can lie far higher. Over 8 eV ε₁ often grazes zero, so the plasmon can be many eV wide, and another zero could have counted. Its energy hasn't been tested against measurement.", "The remaining notes are on the crystal's structure and ground state.", "The crystal's structure is within 0.1 Å of space group C2/m."], "values": {"unscreened_plasma_energy_of_free_electrons_eV": 7.18, "least_unscreened_plasma_energy_over_polarisations_eV": 6.69, "polarisation_of_plasmon_and_onset": "in the direction in which the crystal conducts best", "lowest_plasmon_eV": 11.32, "interband_onset_eV": null, "reflectance_percent": {"450 nm": 79, "550 nm": 76, "633 nm": 77, "650 nm": 77}, "permittivity_at_633_nm": {"ε1": -25, "ε2": 29}, "interband_ε2": {"0.5 eV": 71, "0.75 eV": 68, "1 eV": 63, "1.25 eV": 48, "1.5 eV": 42, "2 eV": 27, "3 eV": 10, "5 eV": 2.2}, "plasmonic_quality_−ε1/ε2_at_633_nm": 0.87, "colour_CIELAB": {"L*": 90, "a*": 0, "b*": -2, "C*": 2}, "sunlight_absorbed_by_an_opaque_piece_percent": 21, "daylight_through_a_10_nm_film_percent": 13, "width_of_hyperbolic_range_eV": 0.0, "absorption_of_a_small_sphere_in_water_um2_per_um3": {"400 to 700 nm": 7.1, "700 to 1350 nm": 2.3}, "mean_interband_ε2_from_800_to_2500_nm": 58}, "structure": {"cell": {"a": 4.406, "b": 5.441, "c": 6.104, "alpha": 76.38, "beta": 69.03, "gamma": 66.36}, "sites": [["Mg", "2i", 0.4041, 0.4005, 0.7919], ["In", "2i", 0.1922, 0.2057, 0.4084], ["Bi", "1a", 0, 0, 0]], "relaxed_in": "r²SCAN+rVV10", "starting_structure": "a calculated one from the Alexandria database"}, "ground_state": {"method": "r²SCAN+rVV10", "program": "dft", "energy_above_hull_meV_per_atom": 129, "magnetic_order": "none"}, "notes_on_the_results": {"notes": ["The free electrons' plasma energy is 7.18 eV (7.9 at 26° from c, 6.9 along a and 6.7 at 33° from b). The plasmon is given for light polarised in the direction in which the crystal conducts best. With the transitions between bands, the lowest plasmon lies at 11.32 eV, where that polarisation's ε₁ rises through zero and ε₂, with the free electrons' part, is 0.17.", "For light polarised in the direction in which the crystal conducts best, the ε₂ of the transitions between bands is already over 1 at 0.3 eV, the lowest energy that is looked at, so no onset is given. A clear window, in which it stays under 1 just above the plasmon, is looked for only where the plasmon lies under 5 eV.", "At 633 nm, by axis, ε is −37 + 25i at 33° from c, −21 + 25i along a and −18 + 36i at 38° from b. Depending on the polarisation, the reflectance runs from 72 to 84%, a contrast of 12 points.", "The absorption of a small sphere of it in water has no strong, clear peak between 0.5 and 5 eV, but rises to 91 μm² per μm³ by 5 eV. The sphere's plasmon needs ε₁ near −3.5 and a small ε₂."]}, "run_times": {"this_property": ["r²SCAN+rVV10 single point with independent-particle optics (5 atoms, 540 k-points, 68 bands, k·p interpolation between the k-points): 38 s on 16 vCPUs (AMD EPYC)."]}}